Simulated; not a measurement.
{"formula": "YbAs", "space_group": "Fm-3m", "property": "relaxed structure and ground state", "method": {"name": "PBEsol", "program": "VASP 6.6.1", "in_general": "The crystal is relaxed with density functional theory in VASP, a plane-wave PAW code, using PBEsol, a GGA functional, with spin. DFT starts from a learned potential's guess (PET-MAD or PET-OMat) where that lies near the starting structure, and from the starting structure too where the guess goes far. A few collinear magnetic orders are tried wherever a moment survives, and the relaxation keeps the starting symmetry unless such an order lowers it. All this is at 0 K, for perfectly ordered crystals, without zero-point energy, spin–orbit coupling, a Hubbard U or long-range dispersion forces. VASP gives the energies, forces and stresses, and our own optimiser moves the atoms and the cell, with the stress corrected for the finite cutoff."}, "notes": ["Yb's 4f electrons are in the valence. Functionals often place such levels poorly, and we haven't tested PBEsol on them."], "values": {"volume_Å3_per_atom": 23.1, "density_g_per_cm3": 8.91, "formation_energy_eV_per_atom": -1.183, "band_gap_eV": 0.0, "magnetic_order": "none"}, "structure": {"cell": {"a": 5.696}, "sites": [["Yb", "4a", 0, 0, 0], ["As", "4b", 0.5, 0.5, 0.5]], "relaxed_in": "PBEsol", "starting_structure": "a measured one from the Crystallography Open Database", "before_relaxation": {"space_group": "Fm-3m", "cell": {"a": 5.698}, "sites": [["Yb", "4a", 0, 0, 0], ["As", "4b", 0.5, 0.5, 0.5]]}}, "measured": ["Measured at an unlisted temperature: a = 5.698 Å (Wyckoff, Crystal Structures, volume 1, 1963; COD 9008770). The relaxed volume is 0.1% smaller."], "notes_on_the_results": {"notes": ["Relaxed YbAs: space group Fm-3m, 2 atoms in the primitive cell, 23.10 Å³ per atom, 8.91 g/cm³", "Neighbours: Yb has 6 As at 2.85 Å [YbAs₆ octahedron]. As has 6 Yb at 2.85 Å.", "Formation energy: −1.183 eV per atom, from fcc Yb (space group Fm-3m) and grey As (space group R-3m).", "Magnetism: no moments. No lower state came from starting with parallel spins.", "Band gap (PBEsol): none, so it is a metal. The density of states at the Fermi level, averaged over about 0.1 eV, is 1.56 per eV per atom."]}, "run_times": {"this_calculation": ["VASP, PBEsol single point, 3 runs (2 atoms, light settings): from 9 s (1,024 k-points) to 30 s (1,024 k-points, spin-polarised) on 16 vCPUs, summing to 53 s.", "The learned potential PET-OMat, finite-difference Hessian to precondition DFT's relaxation, 2 runs (2 atoms): 8 to 12 s each on 4 vCPUs (Intel Xeon).", "VASP, PBEsol relaxation, 2 runs (2 atoms): 40 s (13×13×13 k-mesh, 3 steps) and 45 s (1,024 k-points, 5 steps) on 16 vCPUs (AMD EPYC).", "VASP, PBEsol single point with band energies (2 atoms, 1,024 k-points, bands at 96 k-points): 19 s on 16 vCPUs (AMD EPYC).", "Together these used 43 vCPU-minutes."]}}